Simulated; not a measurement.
{"formula": "BaLaCuSe3", "space_group": "Pnma", "property": "Bader charges", "method": {"name": "r²SCAN+rVV10, with Bader's analysis of the density", "program": "our DFT code", "known_error": "In our tests on over 100 crystals, our DFT code's and VASP's mean charges of an element differed by 0.01 e in the median, and by about 0.3 e at most, in perchlorates, where our DFT code's match a calculation with all the electrons."}, "notes": ["Sites are numbered by element in the order of the structure's list, and are given only where an element's atoms differ by 0.05 e or more.", "A Bader charge is not an oxidation state: in a salt it's usually smaller, and in an alloy it also counts how the atoms share the space.", "Our own script averages the atoms' charges, and gives any maximum of the density on a bond between two like atoms of a non-metal or metalloid to those atoms.", "The remaining notes are on the crystal's structure and ground state.", "r²SCAN+rVV10 puts Cu's and Ag's filled d levels too high, so such a compound's gap is typically 0.6 to 1.1 eV too narrow, and can close."], "structure": {"cell": {"a": 11.218, "b": 4.275, "c": 13.792}, "sites": [["Ba", "4c", 0.2188, 0.25, 0.005], ["La", "4c", 0.4873, 0.25, 0.7655], ["Cu", "4c", 0.2623, 0.25, 0.2831], ["Se", "4c", 0.0965, 0.25, 0.399], ["Se", "4c", 0.2435, 0.25, 0.6821], ["Se", "4c", 0.4467, 0.25, 0.3795]], "relaxed_in": "r²SCAN+rVV10", "starting_structure": "a calculated one from the Materials Project"}, "values": {"mean_charges_e": {"Ba": 1.45, "La": 1.82, "Cu": 0.3, "Se": -1.19}, "charges_of_unlike_sites_e": {"Se1": -1.18, "Se2": -1.17, "Se3": -1.22}, "mean_basin_volumes_Å3": {"Ba": 27.1, "La": 21.5, "Cu": 15.3, "Se": 33.8}}, "ground_state": {"method": "r²SCAN+rVV10", "program": "our DFT code", "energy_above_hull_meV_per_atom": 0, "magnetic_order": "none"}, "notes_on_the_results": {"notes": ["The remaining notes are on the crystal's structure and ground state.", "An estimate puts this formula's other structure higher. It rests on a stored DFT result in our DFT code's r²SCAN, shifted by a fit to the scale of our DFT code's r²SCAN+rVV10. Only the shift depends on a structure that a learned potential relaxed."]}, "run_times": {"this_property": ["Our DFT code, r²SCAN+rVV10 single point with Bader charges (24 atoms, 72 k-points): 28 s on 16 vCPUs (AMD EPYC)."]}}